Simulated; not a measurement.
{"material": "amorphous SiO₂/largely crystalline HfO₂ with an oxide layer of 75% Ta and 25% Ga", "family": "dipole layers between amorphous silica and largely crystalline hafnia", "design": {"dopant": "Ga", "codopant": "Ta", "share": 75}, "added_cations_1e14_per_cm2": {"Ga": 1.81, "Ta": 5.44}, "method": "Learned potentials made this structure. NEP89 quenched the two films, and PET-MAD relaxed them, and then, with every mass set to 25 u, melted the middle of the stack at 5000 K, held it at 3200 K for 4.5 ps, cooled it to 1400 K in 9 ps and then to 100 K, and relaxed it. r²SCAN at 500 eV (PAW, Γ point, dipole correction) then relaxed it for up to 12 steps, towards 0.12 eV/Å. Atoms tagged 0 stayed where the potentials put them, and those tagged 2 moved as one body. The undoped stacks' and crystalline oxides' values were calculated beforehand in the DFT code, with the same PAW files. A threshold shift is the vacuum step of a blank, which is the same stack with a layer of HfO₂, less this stack's.", "check_against_measurements": "This method missed its check: for six elements, differences between mean shifts were 0.32 V off, where 0.25 was allowed and predicting no change gives 0.44. That supports a large change's direction, and not its size. The other quantities are unchecked. No measured shift was compared for Ga.", "limits": "There is no silicon channel, gate metal or fixed charge, and the layer was put at the interface by hand. The potentials have no explicit long-range electrostatics. PET-MAD's energies favour large dipoles more than r²SCAN's do, so it probably exaggerates differences between layers. The slab's free faces can set its gap. The melt's height is fixed by an assumed volume for each oxide, which the added thickness mostly repeats.", "note": "This is one small glass. Its step scatters from glass to glass by 0.6 to 1.2 V, depending on the layer, so only the mean of many is a prediction. A state's shares are as the DFT code divides it among the atoms, and another division would give other shares.", "zero_of_the_shifts": "The blank only adds HfO₂ to HfO₂, which should shift nothing, yet its vacuum step lies 0.26 ± 0.05 V from that of the stack with no layer, for an unknown cause. So the zero of these shifts is unsure by about that much, and those from the blank were mostly more negative than the measured ones. This layer's mean shift is negative from the blank and positive from the stack with no layer, so the calculation doesn't show which way it moves a threshold.", "threshold_shift_of_all_cells_V": {"mean": -0.124, "standard_error": 0.075, "cells": 127, "mean_from_the_stack_with_no_layer": 0.145}, "r2SCAN": {"vacuum_step_hafnia_less_silica_eV": -1.768, "slab_gap_eV": 3.706, "highest_filled_state_shares": {"O": 0.96, "Si": 0.02, "Hf": 0.0, "Ta": 0.01, "Ga": 0.01}, "lowest_empty_state_shares": {"O": 0.35, "Si": 0.0, "Hf": 0.06, "Ta": 0.59, "Ga": 0.0}, "threshold_shift_V": -0.087, "largest_force_left_eV_per_angstrom": 0.12, "dopants": {"Ga": {"effective_coordination_number": 4.15, "oxygen_bond_angstrom": 1.849, "share_of_its_oxygens_on_Si": 0.5, "share_of_its_oxygens_on_Hf": 0.0}, "Ta": {"effective_coordination_number": 4.52, "oxygen_bond_angstrom": 1.896, "share_of_its_oxygens_on_Si": 0.3, "share_of_its_oxygens_on_Hf": 0.35}}, "Si_O_Si_bridges": 43, "oxygens_on_one_Si": 10, "O_O_bonds": 0}, "structure_from_the_learned_potentials": {"cell_angstrom": [10.5, 10.5, 30.0], "elements": "O O O O O O O O O O Si O O Si O Si O Si Si Si O O Si O Si Si O O O O O O O O O Si Si Si Si O O O O Si Si Si Si O O O O O O Si O Si Si Si O Si Si O O O Si O O O O O O O Hf O O Hf O O O Hf Hf O Hf O Hf Hf Hf Hf O Hf O O Hf O O O Hf Hf Hf O O O O O O O O O O O O Hf Hf O Hf Hf O O O Hf O O Hf O O O O O Hf O O O O O O Hf O O Hf O O O O Hf O O Ta O O Ga Ta O O O O Ga Ta O O O O O O O O O Ta O Ta Ta", "tags": "00000010100110011001011100111000000101111111001101010010101110101011111111121122221111221121212211222221111222121122121111112121212212212211222211111111111111111111111111", "positions_angstrom": [[5.554, 1.892, 6.458], [6.562, 4.452, 5.95], [10.26, 9.547, 7.896], [0.335, 1.472, 9.014], [4.855, 10.169, 7.823], [3.696, 0.195, 5.482], [9.528, 5.056, 12.234], [0.95, 10.071, 5.569], [0.084, 7.484, 11.828], [6.982, 8.707, 7.924], [5.445, 3.518, 6.752], [2.87, 7.224, 13.769], [4.945, 9.637, 12.57], [2.313, 3.588, 6.386], [0.058, 5.784, 8.161], [4.343, 6.32, 9.683], [0.839, 2.733, 11.981], [0.138, 5.9, 6.547], [1.889, 1.726, 8.618], [3.466, 6.016, 12.716], [4.656, 7.613, 8.728], [3.074, 5.601, 8.888], [1.716, 6.743, 14.946], [7.993, 4.211, 10.184], [2.177, 0.62, 5.942], [10.296, 10.442, 9.224], [7.045, 4.642, 12.652], [2.464, 8.633, 11.682], [8.508, 2.482, 11.904], [8.821, 9.131, 5.865], [3.919, 3.954, 6.295], [5.776, 3.847, 8.342], [0.394, 7.495, 6.197], [2.238, 0.575, 7.551], [6.264, 9.827, 5.682], [5.874, 10.409, 11.493], [7.304, 8.705, 6.31], [3.572, 1.72, 11.228], [1.427, 5.761, 9.18], [0.359, 6.33, 14.202], [8.918, 0.326, 10.055], [5.792, 5.63, 9.943], [3.878, 6.55, 11.251], [1.799, 3.913, 11.587], [7.601, 5.665, 6.392], [6.919, 4.729, 9.146], [8.733, 0.876, 11.615], [7.334, 0.171, 12.075], [7.612, 5.646, 8.015], [2.134, 5.112, 12.636], [9.173, 5.46, 5.946], [9.93, 0.391, 12.551], [2.057, 3.175, 7.934], [10.387, 9.056, 6.353], [0.697, 9.671, 10.292], [5.102, 0.3, 6.338], [6.231, 5.209, 13.934], [5.566, 8.991, 8.688], [1.147, 4.617, 10.273], [1.118, 8.254, 10.885], [8.296, 4.072, 11.788], [7.103, 7.134, 5.856], [4.668, 5.292, 13.485], [1.957, 2.213, 5.52], [9.876, 6.509, 12.906], [1.336, 4.87, 6.036], [5.88, 9.496, 10.17], [8.594, 7.275, 13.442], [3.331, 3.301, 11.419], [1.423, 7.299, 9.649], [2.881, 1.385, 9.822], [5.134, 1.338, 11.207], [4.739, 2.916, 19.292], [1.278, 4.356, 20.73], [10.083, 9.273, 18.757], [1.264, 7.186, 22.986], [8.366, 6.905, 20.799], [8.214, 4.398, 20.617], [8.264, 5.821, 24.461], [10.014, 4.522, 24.09], [4.766, 1.937, 22.988], [4.766, 5.818, 24.458], [10.012, 5.487, 20.421], [8.244, 1.618, 20.829], [1.202, 2.897, 19.249], [8.446, 7.949, 18.862], [6.512, 9.77, 24.088], [6.517, 4.525, 24.088], [1.268, 1.589, 20.853], [6.481, 0.358, 20.393], [6.513, 8.298, 22.696], [10.114, 6.759, 18.846], [1.263, 1.936, 22.99], [1.306, 6.926, 20.843], [1.263, 8.626, 24.511], [8.262, 0.568, 24.465], [4.616, 7.971, 18.858], [9.966, 0.195, 20.315], [10.012, 9.772, 24.088], [3.015, 3.047, 22.704], [10.014, 3.048, 22.702], [8.261, 8.627, 24.508], [4.768, 3.378, 24.515], [5.459, 9.351, 17.571], [1.233, 9.596, 20.618], [4.571, 6.933, 20.728], [3.039, 4.171, 18.956], [4.761, 0.568, 24.46], [10.014, 8.297, 22.698], [3.014, 8.299, 22.698], [3.828, 1.098, 16.151], [8.264, 7.186, 22.983], [2.973, 5.522, 20.502], [8.076, 7.663, 16.919], [4.763, 7.186, 22.984], [3.015, 4.522, 24.09], [1.418, 2.087, 14.59], [1.265, 5.817, 24.459], [6.524, 7.146, 19.09], [6.54, 5.567, 20.358], [2.742, 6.59, 18.68], [3.044, 1.613, 18.946], [1.208, 8.144, 19.168], [1.027, 0.193, 16.764], [8.265, 3.379, 24.515], [10.031, 1.606, 18.943], [10.011, 5.769, 22.503], [6.501, 4.122, 18.731], [8.264, 1.935, 22.99], [4.753, 1.632, 20.89], [1.263, 3.375, 24.518], [3.006, 0.52, 22.504], [10.044, 4.081, 18.951], [3.014, 5.771, 22.504], [10.01, 0.519, 22.505], [3.017, 0.165, 20.336], [4.764, 8.626, 24.512], [6.511, 0.52, 22.504], [8.366, 2.947, 19.156], [4.906, 9.613, 20.252], [1.261, 0.567, 24.462], [6.516, 5.77, 22.501], [6.517, 3.048, 22.701], [3.012, 9.773, 24.089], [6.352, 1.35, 15.975], [2.919, 9.178, 18.804], [7.875, 8.047, 15.088], [1.5, 9.956, 14.014], [1.446, 7.875, 16.055], [0.945, 1.234, 13.028], [2.032, 1.643, 16.238], [6.601, 9.406, 14.938], [3.941, 9.28, 14.994], [2.854, 0.804, 12.42], [4.588, 3.619, 17.119], [0.563, 9.411, 15.547], [5.238, 10.229, 15.986], [4.811, 4.394, 20.678], [2.408, 5.488, 15.724], [6.602, 6.544, 14.713], [8.027, 9.64, 20.047], [4.715, 6.461, 17.234], [1.607, 3.156, 17.22], [9.361, 9.194, 15.156], [8.253, 3.046, 17.108], [6.389, 1.651, 18.804], [6.498, 3.062, 16.62], [6.412, 4.02, 15.056], [3.168, 9.428, 13.228], [3.44, 5.196, 17.262]]}, "structure_after_r2SCAN": {"cell_angstrom": [10.5, 10.5, 30.0], "elements": "O O O O O O O O O O Si O O Si O Si O Si Si Si O O Si O Si Si O O O O O O O O O Si Si Si Si O O O O Si Si Si Si O O O O O O Si O Si Si Si O Si Si O O O Si O O O O O O O Hf O O Hf O O O Hf Hf O Hf O Hf Hf Hf Hf O Hf O O Hf O O O Hf Hf Hf O O O O O O O O O O O O Hf Hf O Hf Hf O O O Hf O O Hf O O O O O Hf O O O O O O Hf O O Hf O O O O Hf O O Ta O O Ga Ta O O O O Ga Ta O O O O O O O O O Ta O Ta Ta", "tags": "00000010100110011001011100111000000101111111001101010010101110101011111111121122221111221121212211222221111222121122121111112121212212212211222211111111111111111111111111", "positions_angstrom": [[5.554, 1.892, 6.458], [6.562, 4.452, 5.95], [10.26, 9.547, 7.896], [0.335, 1.472, 9.014], [4.855, 10.169, 7.823], [3.696, 0.195, 5.482], [9.496, 5.059, 12.232], [0.95, 10.071, 5.569], [0.024, 7.505, 11.859], [6.982, 8.707, 7.924], [5.445, 3.518, 6.752], [2.841, 7.171, 13.77], [4.935, 9.64, 12.579], [2.313, 3.588, 6.386], [0.058, 5.784, 8.161], [4.334, 6.317, 9.673], [0.852, 2.704, 11.972], [0.138, 5.9, 6.547], [1.889, 1.726, 8.618], [3.444, 5.993, 12.701], [4.656, 7.613, 8.728], [3.059, 5.617, 8.872], [1.689, 6.696, 14.933], [7.956, 4.209, 10.218], [2.177, 0.62, 5.942], [10.296, 10.442, 9.224], [7.053, 4.542, 12.756], [2.424, 8.617, 11.712], [8.52, 2.464, 11.904], [8.821, 9.131, 5.865], [3.919, 3.954, 6.295], [5.776, 3.847, 8.342], [0.394, 7.495, 6.197], [2.238, 0.575, 7.551], [6.264, 9.827, 5.682], [5.868, 10.405, 11.49], [7.304, 8.705, 6.31], [3.571, 1.714, 11.224], [1.418, 5.76, 9.182], [0.325, 6.297, 14.194], [8.918, 0.323, 10.058], [5.783, 5.631, 9.94], [3.845, 6.539, 11.239], [1.8, 3.891, 11.574], [7.601, 5.665, 6.392], [6.919, 4.729, 9.146], [8.732, 0.859, 11.619], [7.326, 0.162, 12.074], [7.612, 5.646, 8.015], [2.125, 5.07, 12.643], [9.173, 5.46, 5.946], [9.918, 0.375, 12.57], [2.057, 3.175, 7.934], [10.387, 9.056, 6.353], [0.688, 9.668, 10.299], [5.102, 0.3, 6.338], [6.182, 5.119, 13.988], [5.566, 8.991, 8.688], [1.152, 4.609, 10.271], [1.075, 8.249, 10.908], [8.282, 4.048, 11.812], [7.103, 7.134, 5.856], [4.661, 5.286, 13.455], [1.957, 2.213, 5.52], [9.821, 6.508, 12.922], [1.336, 4.87, 6.036], [5.877, 9.484, 10.176], [8.523, 7.238, 13.483], [3.339, 3.298, 11.396], [1.392, 7.284, 9.688], [2.87, 1.366, 9.827], [5.133, 1.332, 11.192], [4.503, 2.812, 19.427], [1.041, 4.228, 20.84], [9.868, 9.171, 18.9], [1.015, 7.038, 23.12], [8.118, 6.777, 20.933], [7.959, 4.275, 20.741], [8.014, 5.672, 24.596], [9.765, 4.372, 24.225], [4.517, 1.788, 23.123], [4.517, 5.669, 24.592], [9.762, 5.361, 20.55], [8.005, 1.495, 20.966], [0.958, 2.784, 19.351], [8.22, 7.845, 18.972], [6.263, 9.621, 24.222], [6.268, 4.376, 24.223], [1.024, 1.468, 20.968], [6.245, 0.249, 20.526], [6.263, 8.149, 22.83], [9.876, 6.651, 18.997], [1.014, 1.787, 23.124], [1.064, 6.794, 20.991], [1.014, 8.478, 24.645], [8.013, 0.419, 24.6], [4.388, 7.87, 18.966], [9.724, 0.086, 20.441], [9.763, 9.623, 24.223], [2.766, 2.898, 22.839], [9.765, 2.899, 22.837], [8.012, 8.478, 24.642], [4.518, 3.229, 24.649], [5.208, 9.238, 17.662], [0.992, 9.481, 20.783], [4.33, 6.809, 20.841], [2.822, 4.061, 19.085], [4.511, 0.419, 24.595], [9.765, 8.148, 22.833], [2.765, 8.15, 22.833], [3.635, 0.952, 16.228], [8.014, 7.037, 23.118], [2.73, 5.404, 20.623], [7.943, 7.59, 17.018], [4.514, 7.037, 23.118], [2.766, 4.372, 24.225], [1.337, 2.104, 14.629], [1.016, 5.668, 24.593], [6.298, 7.062, 19.217], [6.29, 5.463, 20.478], [2.464, 6.47, 18.786], [2.811, 1.499, 19.071], [0.966, 8.038, 19.339], [0.841, 0.173, 16.769], [8.016, 3.23, 24.65], [9.784, 1.493, 19.063], [9.762, 5.62, 22.637], [6.236, 4.049, 18.864], [8.015, 1.786, 23.125], [4.504, 1.507, 21.019], [1.014, 3.226, 24.652], [2.757, 0.371, 22.638], [9.8, 3.969, 19.078], [2.765, 5.622, 22.639], [9.76, 0.37, 22.64], [2.781, 0.052, 20.463], [4.514, 8.477, 24.646], [6.262, 0.371, 22.639], [8.118, 2.839, 19.278], [4.685, 9.501, 20.355], [1.012, 0.418, 24.597], [6.266, 5.621, 22.635], [6.268, 2.9, 22.836], [2.763, 9.624, 24.223], [6.162, 1.276, 16.091], [2.674, 9.061, 18.965], [7.806, 7.964, 15.17], [1.483, 9.988, 14.03], [1.441, 7.854, 16.015], [0.933, 1.23, 13.046], [1.875, 1.611, 16.288], [6.531, 9.325, 15.074], [3.891, 9.184, 14.98], [2.866, 0.813, 12.443], [4.349, 3.503, 17.229], [0.531, 9.368, 15.519], [5.098, 10.13, 16.071], [4.568, 4.268, 20.83], [2.308, 5.424, 15.756], [6.589, 6.424, 14.811], [7.783, 9.536, 20.145], [4.5, 6.324, 17.402], [1.41, 3.092, 17.329], [9.315, 9.066, 15.236], [7.995, 3.011, 17.25], [6.16, 1.558, 18.95], [6.254, 3.002, 16.712], [6.198, 3.924, 15.123], [3.154, 9.436, 13.222], [3.194, 5.094, 17.379]]}, "run_times": ["melt and quench of 2 cells with the learned potential PET-MAD, 64 runs (170 atoms): 2,412 to 5,219 s each on 4 vCPUs (AMD EPYC, Intel Xeon).", "r²SCAN relaxation, 128 runs (170 atoms): 120 to 754 s each on 16 vCPUs (AMD EPYC, Intel Xeon).", "HSE06 single point, 4 runs (170 atoms): 473 to 785 s each on 16 vCPUs (AMD EPYC, Intel Xeon)."]}